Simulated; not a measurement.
{"formula": "HfTiO4", "space_group": "Cmmm", "property": "quasiparticle band gap", "method": {"name": "G₀W₀ from r²SCAN with the DFT code's correction for the incomplete basis, without phonons or spin–orbit coupling, but for the values that name the coupling", "program": "The DFT code, with the basis correction from", "known_error": "In our tests on 28 compounds of Ti, V or Cr, G₀W₀ from r²SCAN with the basis correction and the self-energy's diagonal alone missed 9 measured band gaps by 0.3 eV on average (by 6% in the median) and by 0.9 at worst, and was too wide in 7 and too narrow in 2. It lay from 0.27 eV below to 2.61 eV above the 19 measured optical gaps, which excitons can lower, and differed from them by 32% in the median. Spin–orbit coupling was included in 24 of those tests."}, "notes": ["For the gap with spin–orbit coupling, each band edge is moved as the coupling moves it in r²SCAN.", "Excitons absorb light below this gap: by some tens of meV in a covalent semiconductor, by up to several tenths of an eV in an oxide, and by 1 to 4 eV where molecular ions or separate groups, such as NO₂⁻ or VO₄³⁻, hold them.", "Coordinates of k are in the reciprocal axes of the conventional cell."], "structure": {"cell": {"a": 6.633, "b": 6.692, "c": 3.101}, "sites": [["Hf", "2a", 0, 0, 0], ["Ti", "2c", 0.5, 0, 0.5], ["O", "4h", 0.205, 0, 0.5], ["O", "4i", 0, 0.3129, 0]], "relaxed_in": "r²SCAN", "starting_structure": "a calculated one from the Alexandria database"}, "values": {"band_gap_eV": 3.78, "gap_type": "indirect", "valence_top_at": "Γ", "conduction_bottom_at": "zone-boundary point k = (0, 1, 0)", "least_direct_gap_eV": 3.88, "least_direct_gap_at": "Γ", "numerical_error_eV": 0.25, "quasiparticle_weight_at_valence_top": 0.74, "quasiparticle_weight_at_conduction_bottom": 0.74, "gap_between_the_same_states_in_r²SCAN_eV": 2.54, "gap_between_the_same_states_with_bare_exchange_eV": 15.2, "band_gap_with_spin_orbit_eV": 3.78, "least_direct_gap_with_spin_orbit_eV": 3.88}, "measured": ["Measured on HfTiO4 (orthorhombic, Pbcn): optical gap 3.42 eV (film, annealed, indirect allowed transition, XPS Hf:Ti 0.38:0.62, optical absorption).", "Measured on HfTiO4 (orthorhombic, Pbcn): optical gap 3.42 eV (nanostructure, nanocrystalline sputtered film, allowed indirect transition, optical transmission)."], "ground_state": {"method": "r²SCAN", "program": "dft", "energy_above_hull_meV_per_atom": 61, "band_gap_eV": 2.54, "band_gap_with_spin_orbit_eV": 2.54, "magnetic_order": "none"}, "notes_on_the_results": {"notes": ["On 128 k-points, with the screening and the empty bands cut off at 100 eV, G₀W₀'s gap is an unconverged 3.83 eV between the final edge states. Extrapolating the mesh, from 64 and 128 points, changes that by 0.00 eV. The DFT code's own correction for the incomplete basis, taken from two further runs on that finer mesh, one without it and one with it and with the program's own choice of bands and screening cutoff, changes it by −0.05 eV. The numerical error is about ±0.25 eV, mostly from the basis. The basis's share of that error isn't measured for this crystal, but is taken as 40% of the correction, and at least 0.25 eV.", "The compact d levels of Ti converge very slowly with the basis in GW, so where they form a band edge, the gap rests on the DFT code's correction for that basis, and may be off by a few tenths of an eV. Its accuracy isn't established for Ti, where the error may be larger.", "Spin–orbit coupling changes r²SCAN's gap by under 0.02 eV.", "As is usual, this G₀W₀ takes only the self-energy's diagonal, and linearises the quasiparticle equation. The weights Z are from the runs without the basis correction.", "The DFT code gives the quasiparticle levels and their correction for the basis, and our own scripts extrapolate them in k-points and interpolate them onto a denser mesh of k-points.", "The remaining notes are on the crystal's structure and ground state.", "Another structure of this formula, one from the Materials Project in space group P1, lies 32 meV per atom below the crystal."]}, "run_times": {"this_property": ["G₀W₀@r²SCAN quasiparticle energies with their ground state, 2 runs (6 atoms, 187 bands, 100 eV screening cutoff): 17 s (64 k-points) and 46 s (128 k-points) on 4 vCPUs (AMD EPYC).", "r²SCAN single point with band energies (6 atoms, 128 k-points, bands at 29 k-points): 6 s on 4 vCPUs (AMD EPYC).", "G₀W₀@r²SCAN quasiparticle energies without the basis correction, with their ground state (6 atoms, 128 k-points, 187 bands, 100 eV screening cutoff): 47 s on 4 vCPUs (Intel Xeon).", "G₀W₀@r²SCAN quasiparticle energies with the basis correction, with their ground state (6 atoms, 128 k-points, 157 bands, 100 eV screening cutoff): 61 s on 4 vCPUs (Intel Xeon).", "r²SCAN+SOC single point with band energies (6 atoms, 128 k-points, with a search for the band edges over many further k-points): 6 s on 16 vCPUs (AMD EPYC).", "Together these used 13 vCPU-minutes."]}}